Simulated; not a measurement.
{"material": "amorphous Hf₄₇Zr₂₈Ta₁₃Al₁₂ oxide", "nominal_atomic_percent": {"Al": 3.99, "Hf": 15.64, "O": 66.72, "Ta": 4.33, "Zr": 9.32}, "how_its_cells_were_made": "The learned potential PET-MAD-S 1.6 cooled 6 melts of about 98 atoms (starting temperature 4000 to 4500 K) at 88 to 99 K/ps, with its pressure corrected to DFT's, to 45% of their starting temperature, and then to 300 K in a few ps. VASP, in r²SCAN+rVV10 without spin, then relaxed each glass's atoms and volume at 0 K. Springs kept the hot anions from pairing. So fast a quench leaves more disorder than a real glass has, and the composition may really crystallise or unmix.", "cell": "Number 1 of 6. One cell's values scatter about the glass's.", "atoms_in_the_cell": {"Al": 4, "Hf": 16, "O": 66, "Ta": 4, "Zr": 9}, "structure": {"method": "A learned potential's quench, last relaxed in r²SCAN+rVV10 by our DFT code.", "cubic_cell_side_angstrom": 10.777, "positions_angstrom": {"Al": [[7.61, 1.41, 9.77], [3.85, 0.69, 1.28], [1.21, 4.14, 10.56], [4.73, 0.5, 4.35]], "Hf": [[4.88, 1.07, 8.79], [3.88, 3.42, 5.96], [3.3, 3.35, 2.72], [0.85, 7.98, 5.04], [5.82, 8.48, 5.58], [8.94, 4.23, 0.69], [5.34, 5.76, 3.9], [7.42, 9.34, 9.16], [9.12, 9.98, 1.28], [1.69, 1.46, 9.2], [5.78, 3.65, 0.67], [3.37, 6.0, 0.5], [9.87, 3.34, 8.39], [3.57, 8.72, 2.64], [4.32, 8.89, 10.07], [2.79, 10.21, 6.84]], "O": [[1.52, 3.68, 8.83], [7.04, 0.66, 8.22], [10.26, 4.56, 10.01], [9.72, 8.45, 2.47], [2.01, 8.95, 3.78], [7.07, 9.01, 7.15], [10.68, 9.82, 5.45], [0.07, 1.67, 7.82], [1.33, 5.87, 0.19], [8.51, 10.77, 10.23], [7.27, 5.12, 0.04], [8.03, 8.43, 0.24], [3.3, 9.75, 0.8], [3.1, 1.48, 7.76], [4.74, 2.24, 1.66], [2.75, 4.03, 0.81], [6.33, 0.45, 5.09], [1.64, 8.58, 6.9], [7.39, 3.3, 1.9], [9.52, 8.89, 8.2], [4.25, 9.92, 5.46], [4.78, 4.93, 2.05], [10.46, 0.95, 3.5], [2.45, 1.38, 2.19], [6.93, 6.55, 5.09], [4.55, 10.56, 2.77], [6.96, 5.54, 7.76], [4.23, 9.94, 8.28], [10.45, 4.68, 6.99], [9.89, 2.97, 1.99], [3.41, 7.19, 9.56], [1.81, 3.64, 6.02], [0.91, 6.66, 8.4], [0.29, 6.48, 3.56], [2.46, 7.17, 1.92], [9.45, 5.95, 1.61], [3.57, 4.69, 4.26], [6.06, 2.24, 10.03], [0.1, 0.09, 1.04], [4.86, 7.64, 1.03], [8.78, 0.59, 6.1], [10.03, 2.85, 4.91], [3.54, 4.91, 7.49], [7.36, 2.85, 4.9], [4.06, 2.12, 4.4], [1.96, 0.72, 5.62], [5.38, 2.24, 7.05], [7.65, 8.82, 4.48], [3.47, 1.2, 10.29], [4.81, 7.38, 6.81], [5.86, 10.29, 10.15], [9.67, 7.48, 5.51], [4.88, 5.08, 10.16], [5.6, 4.52, 5.56], [0.84, 2.38, 0.09], [8.1, 0.48, 2.35], [4.71, 7.64, 3.96], [1.5, 6.15, 5.75], [8.7, 2.7, 9.98], [1.47, 10.23, 8.79], [6.08, 7.73, 9.45], [6.93, 6.5, 2.59], [1.3, 3.46, 3.16], [0.22, 8.37, 10.58], [9.01, 5.09, 4.47], [8.16, 3.09, 7.3]], "Ta": [[1.58, 5.17, 7.4], [7.14, 1.59, 6.36], [0.6, 1.63, 1.99], [0.5, 8.5, 8.75]], "Zr": [[0.07, 1.13, 5.64], [8.68, 6.97, 3.68], [6.77, 6.95, 0.64], [0.39, 7.1, 1.53], [7.6, 4.76, 6.03], [8.52, 2.17, 3.31], [0.34, 4.56, 4.64], [8.83, 9.24, 6.03], [5.16, 6.1, 8.28]]}}, "density": {"method": "The volume that VASP's r²SCAN+rVV10 gave after the learned potential's quench.", "known_error": "It was 4% from the measured density (root mean square) in 45 oxide glasses and dense films.", "g_per_cm3": 7.38}, "thermal_conductivity": {"method": "Calculated by the harmonic theory of Allen and Feldman, in r²SCAN+rVV10 without spin, by our plane-wave PAW DFT code. That relaxed the cell's atoms again at its volume, to 0.003 eV/Å, and found its force constants by perturbation theory, at 500 eV and Γ. They were interpolated to 4×4×4 wavevectors, with the long-ranged forces of the Born charges. A mode's diffusivity sums its couplings to the others by the heat flux, and we gave that sum's delta function a Gaussian's standard deviation of 1.2 meV, which is four spacings of the lower half of the modes. The modes have Bose–Einstein statistics, and the structure is frozen at every temperature. Anharmonicity, the long free paths of sound waves, any electrons' heat and a film's interfaces are left out.", "known_error": "It usually reads low, and it failed its check on films. For about 55 bulk oxide glasses at room temperature, it gave a median 0.8 of the measured value, and 0.65 to 1.1 for eight in ten. About a quarter of those were measured as diffusivities, which we multiplied by our own heat capacities. For 19 oxide and nitride films the median was 0.8 too, but that range was 0.5 to 1.6, and it predicted the changes between one laboratory's films no better than assuming none. In–Zn and In–Ga–Zn oxides read 0.45 to 0.75, and no oxide of Hf or Zr could be checked. Other temperatures are nearly unchecked, and the cold values can be much lower still, as Si₃N₄'s was at 100 K.", "at_300_k_w_per_m_k": 0.777, "along_x_y_and_z_at_300_k_w_per_m_k": [0.79, 0.78, 0.76], "by_temperature_w_per_m_k": {"100 K": 0.366, "150 K": 0.515, "200 K": 0.63, "250 K": 0.715, "300 K": 0.777, "400 K": 0.855, "500 K": 0.899, "600 K": 0.926}}, "dielectric_response": {"method": "Perturbation theory in r²SCAN+rVV10 by our DFT code, on a shifted 2×2×2 mesh, with the ions' part from the harmonic modes at Γ. One soft mode can dominate that part in a cell.", "known_error": "These weren't themselves checked against measurements. In 356 oxide cells both constants were a median 2% above those of a method in VASP, whose static constant erred by about 25% against measured oxides. That one was 1.6 to 1.8 times too high for five of nine films with much La or Zr, and only 0.4 to 0.6 of the four highest measured constants, those of Nb₂O₅, SrTa₂O₆, LaLuO₃ and a bismuth borate.", "electronic_dielectric_constant": 4.21, "static_dielectric_constant": 17.9, "mean_born_charges_e": {"Al": 3.12, "Hf": 4.91, "O": -2.44, "Ta": 6.08, "Zr": 5.09}}, "run_times": ["r²SCAN+rVV10 relaxation, perturbation theory with a field and Allen–Feldman sums in our DFT code (99 atoms): 620 s on 16 vCPUs (AMD EPYC)."]}